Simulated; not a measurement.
{"material": "amorphous SiO₂/largely crystalline HfO₂ with an oxide layer of 75% Tl and 25% Sc", "family": "dipole layers between amorphous silica and largely crystalline hafnia", "design": {"dopant": "Sc", "codopant": "Tl", "share": 75}, "added_cations_1e14_per_cm2": {"Sc": 1.81, "Tl": 5.44}, "method": "Learned potentials made this structure. NEP89 quenched the two films, and PET-MAD relaxed them, and then, with every mass set to 25 u, melted the middle of the stack at 5000 K, held it at 3200 K for 4.5 ps, cooled it to 1400 K in 9 ps and then to 100 K, and relaxed it. r²SCAN at 500 eV (PAW, Γ point, dipole correction) then relaxed it for up to 12 steps, towards 0.12 eV/Å. Atoms tagged 0 stayed where the potentials put them, and those tagged 2 moved as one body. The undoped stacks' and crystalline oxides' values were calculated beforehand in the DFT code, with the same PAW files. A threshold shift is the vacuum step of a blank, which is the same stack with a layer of HfO₂, less this stack's.", "check_against_measurements": "This method missed its check: for six elements, differences between mean shifts were 0.32 V off, where 0.25 was allowed and predicting no change gives 0.44. That supports a large change's direction, and not its size. The other quantities are unchecked. Measured with Sc alone, in other stacks: −0.05 V for a whole film of its oxide, with fixed charge taken out (Adachi et al., ECS Transactions 11(4), 157, 2007). No measured shift was compared for Tl.", "limits": "There is no silicon channel, gate metal or fixed charge, and the layer was put at the interface by hand. The potentials have no explicit long-range electrostatics. PET-MAD's energies favour large dipoles more than r²SCAN's do, so it probably exaggerates differences between layers. The slab's free faces can set its gap. The melt's height is fixed by an assumed volume for each oxide, which the added thickness mostly repeats.", "note": "This is one small glass. Its step scatters from glass to glass by 0.6 to 1.2 V, depending on the layer, so only the mean of many is a prediction. A state's shares are as the DFT code divides it among the atoms, and another division would give other shares.", "zero_of_the_shifts": "The blank only adds HfO₂ to HfO₂, which should shift nothing, yet its vacuum step lies 0.26 ± 0.05 V from that of the stack with no layer, for an unknown cause. So the zero of these shifts is unsure by about that much, and those from the blank were mostly more negative than the measured ones.", "threshold_shift_of_all_cells_V": {"mean": -1.043, "standard_error": 0.072, "cells": 125, "mean_from_the_stack_with_no_layer": -0.776}, "r2SCAN": {"vacuum_step_hafnia_less_silica_eV": -0.583, "slab_gap_eV": 3.15, "highest_filled_state_shares": {"O": 0.62, "Si": 0.0, "Hf": 0.03, "Tl": 0.34, "Sc": 0.01}, "lowest_empty_state_shares": {"O": 0.33, "Si": 0.01, "Hf": 0.08, "Tl": 0.54, "Sc": 0.04}, "threshold_shift_V": -1.344, "largest_force_left_eV_per_angstrom": 0.053, "dopants": {"Sc": {"effective_coordination_number": 4.78, "oxygen_bond_angstrom": 2.052, "share_of_its_oxygens_on_Si": 0.4, "share_of_its_oxygens_on_Hf": 0.6}, "Tl": {"effective_coordination_number": 3.2, "oxygen_bond_angstrom": 2.592, "share_of_its_oxygens_on_Si": 0.24, "share_of_its_oxygens_on_Hf": 0.76}}, "Si_O_Si_bridges": 46, "oxygens_on_one_Si": 4, "O_O_bonds": 0}, "structure_from_the_learned_potentials": {"cell_angstrom": [10.5, 10.5, 29.0], "elements": "O O O O Si O O Si Si Si O O Si O O O O Si Si O O O O O Si Si O Si O O O O O Si Si Si O Si Si Si Si O O O O O O Si O O O O O O O O O O Si Si Si O O Si O O Si O O O Si O O O O O Hf O O Hf O O O O Hf O O O O O O O Hf O Hf O Hf O O Hf O O Hf Hf Hf Hf O Hf Hf O O Hf O O Hf O O O O O O Hf Hf O Hf O O O O O Hf Hf Hf O O Hf O Hf O O Hf O O O O O O O Tl Sc O Tl Sc Tl Tl O Tl Tl", "tags": "10110100000110001001000101100101011111111000110110010101111011101001000121111222212212211111221112221112111221121212212121112112121222221221122211111111111111", "positions_angstrom": [[2.534, 6.778, 10.314], [8.428, 9.501, 7.416], [1.164, 2.57, 9.695], [0.851, 6.646, 12.813], [6.46, 1.243, 5.939], [7.256, 6.742, 11.775], [7.334, 5.438, 5.656], [0.918, 10.482, 6.454], [5.293, 10.36, 8.184], [8.407, 6.592, 6.115], [3.147, 2.494, 6.022], [9.139, 5.179, 12.67], [6.573, 7.988, 11.012], [2.041, 4.934, 5.993], [6.105, 4.55, 7.906], [6.341, 0.931, 7.532], [5.222, 10.454, 9.798], [0.314, 2.493, 8.266], [7.405, 8.448, 8.111], [1.894, 9.91, 10.17], [0.814, 1.424, 7.176], [8.409, 8.034, 5.284], [5.873, 8.886, 7.723], [4.65, 5.285, 10.057], [0.693, 5.272, 6.86], [6.31, 0.264, 10.967], [5.918, 1.452, 11.977], [3.574, 0.929, 6.068], [9.287, 2.164, 8.659], [5.225, 2.888, 9.95], [3.861, 0.274, 7.543], [2.568, 9.053, 12.643], [2.281, 0.068, 5.555], [0.64, 9.429, 9.24], [1.191, 8.224, 13.217], [0.145, 5.324, 12.082], [6.991, 3.999, 11.595], [1.082, 6.592, 9.634], [9.091, 1.218, 9.958], [7.516, 5.284, 12.468], [1.635, 10.116, 11.758], [7.872, 6.982, 7.607], [10.147, 10.115, 5.505], [5.003, 0.852, 5.269], [6.588, 9.413, 11.839], [0.237, 7.957, 9.708], [0.218, 3.897, 7.525], [5.659, 3.018, 11.546], [1.619, 1.236, 12.021], [9.927, 5.966, 6.089], [1.153, 6.205, 8.088], [5.024, 7.705, 10.679], [7.592, 0.254, 5.279], [0.267, 9.346, 12.365], [3.555, 4.084, 8.033], [7.591, 0.807, 10.176], [3.948, 6.182, 12.546], [4.63, 3.482, 12.681], [0.765, 2.457, 11.298], [6.264, 4.364, 6.274], [4.002, 6.466, 10.961], [9.94, 10.393, 9.661], [0.174, 5.549, 10.481], [4.898, 4.13, 8.947], [9.704, 1.972, 11.278], [6.743, 2.852, 5.825], [3.355, 4.049, 6.407], [0.888, 3.835, 12.194], [0.94, 9.397, 7.657], [4.732, 4.597, 5.719], [8.635, 9.6, 5.806], [7.471, 8.357, 9.714], [4.548, 9.548, 21.915], [4.606, 4.378, 15.933], [8.63, 9.52, 18.086], [0.435, 2.756, 18.035], [9.719, 4.32, 18.563], [7.317, 0.802, 23.675], [2.019, 9.547, 21.709], [0.777, 2.549, 23.297], [7.317, 7.804, 23.687], [5.902, 7.847, 19.757], [7.317, 4.297, 23.681], [4.874, 4.303, 23.724], [4.355, 0.814, 18.252], [4.874, 7.797, 23.726], [4.553, 2.551, 21.91], [8.394, 7.796, 20.067], [5.658, 9.558, 17.877], [8.393, 4.3, 20.075], [0.408, 5.981, 18.057], [3.165, 5.965, 18.072], [6.022, 2.549, 23.304], [9.796, 9.548, 21.918], [4.502, 4.315, 18.027], [3.158, 7.729, 20.0], [7.018, 2.498, 19.532], [4.875, 0.801, 23.726], [7.268, 6.057, 21.726], [6.021, 9.548, 23.307], [5.681, 2.454, 17.84], [0.664, 0.698, 19.538], [9.749, 0.938, 18.138], [0.772, 6.049, 23.3], [1.852, 2.589, 19.59], [1.726, 9.438, 19.664], [8.409, 0.838, 19.982], [3.434, 7.799, 22.195], [6.017, 6.05, 23.307], [8.416, 6.054, 18.091], [0.763, 8.88, 17.845], [8.681, 7.801, 22.208], [3.168, 4.29, 20.02], [7.267, 9.55, 21.722], [6.96, 6.091, 19.573], [4.551, 6.051, 21.907], [10.129, 4.303, 23.728], [8.437, 2.609, 18.016], [2.07, 7.802, 23.673], [5.691, 6.183, 17.862], [9.797, 6.052, 21.914], [1.845, 5.984, 19.631], [7.057, 9.589, 19.506], [3.17, 0.898, 20.026], [3.437, 4.3, 22.192], [3.508, 0.521, 16.248], [5.88, 0.788, 19.732], [2.024, 2.552, 21.709], [3.137, 9.583, 18.284], [2.07, 4.296, 23.666], [4.391, 7.821, 18.249], [3.439, 0.799, 22.192], [8.685, 4.301, 22.207], [10.13, 0.8, 23.726], [9.8, 2.553, 21.914], [0.776, 9.547, 23.299], [0.579, 7.713, 20.047], [8.687, 0.8, 22.204], [2.07, 0.797, 23.663], [0.621, 4.309, 19.997], [9.75, 7.712, 18.54], [2.021, 6.056, 21.713], [10.128, 7.797, 23.731], [7.272, 2.555, 21.72], [3.162, 2.64, 18.041], [3.609, 8.039, 16.295], [6.702, 5.261, 13.874], [1.077, 8.466, 14.798], [6.395, 2.5, 15.518], [2.102, 9.503, 16.408], [0.199, 0.528, 16.405], [7.131, 6.869, 15.927], [4.688, 4.948, 13.93], [1.889, 2.412, 15.69], [9.255, 9.931, 14.872], [5.908, 4.303, 19.576], [5.08, 9.577, 14.959], [2.119, 6.054, 15.812]]}, "structure_after_r2SCAN": {"cell_angstrom": [10.5, 10.5, 29.0], "elements": "O O O O Si O O Si Si Si O O Si O O O O Si Si O O O O O Si Si O Si O O O O O Si Si Si O Si Si Si Si O O O O O O Si O O O O O O O O O O Si Si Si O O Si O O Si O O O Si O O O O O Hf O O Hf O O O O Hf O O O O O O O Hf O Hf O Hf O O Hf O O Hf Hf Hf Hf O Hf Hf O O Hf O O Hf O O O O O O Hf Hf O Hf O O O O O Hf Hf Hf O O Hf O Hf O O Hf O O O O O O O Tl Sc O Tl Sc Tl Tl O Tl Tl", "tags": "10110100000110001001000101100101011111111000110110010101111011101001000121111222212212211111221112221112111221121212212121112112121222221221122211111111111111", "positions_angstrom": [[2.506, 6.751, 10.282], [8.428, 9.501, 7.416], [1.167, 2.55, 9.686], [0.771, 6.615, 12.64], [6.46, 1.243, 5.939], [7.189, 6.692, 11.743], [7.334, 5.438, 5.656], [0.918, 10.482, 6.454], [5.293, 10.36, 8.184], [8.407, 6.592, 6.115], [3.147, 2.494, 6.022], [9.078, 5.113, 12.588], [6.546, 7.96, 10.984], [2.041, 4.934, 5.993], [6.105, 4.55, 7.906], [6.341, 0.931, 7.532], [5.215, 10.439, 9.792], [0.314, 2.493, 8.266], [7.405, 8.448, 8.111], [1.9, 9.895, 10.144], [0.814, 1.424, 7.176], [8.409, 8.034, 5.284], [5.873, 8.886, 7.723], [4.656, 5.275, 10.056], [0.693, 5.272, 6.86], [6.306, 0.231, 10.958], [5.902, 1.425, 11.95], [3.574, 0.929, 6.068], [9.287, 2.164, 8.659], [5.203, 2.844, 9.882], [3.861, 0.274, 7.543], [2.466, 9.022, 12.648], [2.281, 0.068, 5.555], [0.634, 9.411, 9.234], [1.046, 8.176, 13.084], [0.074, 5.267, 11.988], [6.946, 3.945, 11.518], [1.048, 6.568, 9.627], [9.082, 1.198, 9.941], [7.452, 5.22, 12.406], [1.597, 10.098, 11.721], [7.872, 6.982, 7.607], [10.147, 10.115, 5.505], [5.003, 0.852, 5.269], [6.578, 9.376, 11.822], [0.22, 7.942, 9.704], [0.218, 3.897, 7.525], [5.612, 2.971, 11.478], [1.602, 1.208, 12.007], [9.927, 5.966, 6.089], [1.153, 6.205, 8.088], [4.998, 7.711, 10.613], [7.592, 0.254, 5.279], [0.187, 9.329, 12.215], [3.555, 4.084, 8.033], [7.588, 0.771, 10.165], [3.906, 6.22, 12.496], [4.517, 3.452, 12.526], [0.752, 2.428, 11.279], [6.264, 4.364, 6.274], [3.98, 6.473, 10.918], [9.939, 10.383, 9.631], [0.115, 5.483, 10.389], [4.898, 4.13, 8.947], [9.693, 1.941, 11.264], [6.743, 2.852, 5.825], [3.355, 4.049, 6.407], [0.86, 3.815, 12.15], [0.94, 9.397, 7.657], [4.732, 4.597, 5.719], [8.635, 9.6, 5.806], [7.474, 8.339, 9.71], [4.328, 9.402, 21.539], [4.373, 4.213, 15.669], [8.427, 9.379, 17.704], [0.227, 2.612, 17.671], [9.514, 4.174, 18.189], [7.096, 0.656, 23.299], [1.798, 9.4, 21.333], [0.556, 2.402, 22.921], [7.096, 7.658, 23.311], [5.686, 7.713, 19.391], [7.096, 4.151, 23.305], [4.653, 4.156, 23.348], [4.156, 0.68, 17.912], [4.653, 7.65, 23.35], [4.332, 2.404, 21.534], [8.178, 7.656, 19.684], [5.46, 9.421, 17.504], [8.188, 4.143, 19.694], [0.208, 5.847, 17.678], [2.964, 5.833, 17.732], [5.801, 2.403, 22.928], [9.575, 9.402, 21.542], [4.281, 4.167, 17.738], [2.937, 7.594, 19.63], [6.823, 2.357, 19.168], [4.654, 0.655, 23.35], [7.047, 5.911, 21.35], [5.8, 9.402, 22.931], [5.476, 2.319, 17.519], [0.462, 0.555, 19.168], [9.557, 0.801, 17.773], [0.551, 5.903, 22.924], [1.631, 2.438, 19.221], [1.516, 9.287, 19.306], [8.21, 0.698, 19.6], [3.213, 7.653, 21.819], [5.796, 5.904, 22.931], [8.214, 5.907, 17.72], [0.562, 8.746, 17.513], [8.46, 7.654, 21.832], [2.958, 4.146, 19.646], [7.046, 9.404, 21.346], [6.754, 5.957, 19.199], [4.33, 5.905, 21.531], [9.908, 4.156, 23.352], [8.226, 2.46, 17.627], [1.85, 7.656, 23.297], [5.496, 6.054, 17.492], [9.576, 5.906, 21.538], [1.623, 5.847, 19.266], [6.85, 9.445, 19.127], [2.96, 0.759, 19.662], [3.216, 4.154, 21.816], [3.331, 0.41, 15.918], [5.681, 0.638, 19.382], [1.803, 2.405, 21.333], [2.938, 9.455, 17.936], [1.85, 4.15, 23.29], [4.178, 7.679, 17.888], [3.218, 0.653, 21.816], [8.464, 4.155, 21.831], [9.909, 0.654, 23.35], [9.579, 2.406, 21.538], [0.555, 9.4, 22.923], [0.353, 7.566, 19.693], [8.466, 0.654, 21.828], [1.849, 0.651, 23.287], [0.409, 4.171, 19.62], [9.547, 7.572, 18.176], [1.8, 5.909, 21.337], [9.907, 7.651, 23.355], [7.052, 2.409, 21.344], [2.95, 2.493, 17.687], [3.387, 7.904, 15.95], [6.631, 5.16, 13.803], [0.782, 8.339, 14.641], [6.275, 2.379, 15.234], [1.893, 9.417, 16.101], [0.044, 0.39, 16.068], [7.016, 6.924, 15.669], [4.593, 4.892, 13.81], [1.765, 2.286, 15.308], [9.029, 9.85, 14.567], [5.708, 4.173, 19.235], [4.889, 9.456, 14.693], [1.874, 5.922, 15.507]]}, "run_times": ["melt and quench of 2 cells with the learned potential PET-MAD, 64 runs (158 atoms): 2,250 to 5,019 s each on 4 vCPUs (AMD EPYC, Intel Xeon).", "r²SCAN relaxation, 125 runs (158 atoms): 89 to 966 s each on 16 vCPUs (AMD EPYC, Intel Xeon).", "HSE06 single point, 4 runs (158 atoms): 521 to 695 s each on 16 vCPUs (AMD EPYC, Intel Xeon)."]}